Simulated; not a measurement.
{"material": "amorphous NbScO₄ on GaN", "family": "amorphous insulators on GaN and silicon carbide", "design": {"channel": "GaN", "host": "Sc", "guest": "Nb", "share": 0.5, "nitrogen": 0}, "what": "one cell of amorphous NbScO₄", "formula": "Nb17Sc17O68", "method": "Quenched from the melt with the learned potential PET-MAD, which also gave the vibrations, and relaxed with its cell in r²SCAN (our DFT code). The gap with vibrations is from one snapshot, so its difference from the gap at rest is noisy. A gap is at Γ. It passes over one filled level for every 20 anions, and up to as many empty ones that are spread over fewer than ten atoms. The number of empty levels that are passed over is 0 in r²SCAN, 0 in HSE06, and in dielectric-dependent PBE0 0 at rest and 2 in the snapshot. So those four gaps may not all end on the same level. With no empty level passed over in each, and the same filled ones, the gaps would be 3.80, 4.91, 5.52 and 4.86 eV. Our DFT code is version 0.2.0, and VASP is version 6.6.1, in our patched build r10. PET-MAD gives forces in two ways, as the gradient of its energy and by a quicker direct prediction, which needn't agree with it. This cell was quenched with the gradient, and the glasses in the method's own check against measurements with the direct forces. The optical permittivity is from r²SCAN in VASP.", "check_against_measurements": {"summary": "Barriers for holes were compared with 18 photoemission values from three groups, mostly of simple oxides on GaN. A change of insulator within one group's values was 0.63 eV off, against 1.03 eV for predicting no change, but among the metal oxides alone it was hardly better than predicting no change. Barriers for electrons failed the same check (1.6 eV off, no better than no change), and oxynitrides, the interface's own dipole and the other properties are unchecked.", "properties": {"barrier for holes": {"bar": "missed, with an error in a change of 0.63 eV, where 0.5 was allowed and predicting no change gives 1.03", "least_change_taken_as_resolved": "0.65 eV"}}, "failed": {"barrier for electrons": "an error in a change of 1.63 eV, against a bar of 0.50 and 1.60 for predicting no change"}}, "known_limit": "Against 12 measured cases on GaN and SiC, ten of this method's conduction edges were within about 0.8 eV, as often high as low. MgO's was about 3 eV too low, and that of an oxide of Al and Ti 1.5 eV too high. So a change in the barrier for electrons between insulators was no better than predicting none.", "caveats": ["By our own rule, a cell is partly crystallised if its cations' strongest Bragg peak is over half a perfect crystal's. Glassy ones have 0.15 to 0.4 of it, and some lie between.", "The hybrid's gaps of these glasses can miss those of real films by about 2 eV either way. Silica's is 9.9 eV against a measured 8.9 (Afanas'ev and Stesmans, 2000), and MgO's barriers on GaN are 2.3 eV for holes and 0.1 for electrons, against a measured 1.2 and 2.8 (Supardan and colleagues, 2019)."], "quench_ps": 15.0, "partly_crystallised": false, "density_g_cm3": 4.154, "optical_permittivity_zz": 4.292, "gap_ev": {"r2scan": 3.803, "hse06": 4.909, "dielectric_dependent_pbe0": 5.52, "dielectric_dependent_pbe0_with_vibrations": 5.046}, "cations": {"Nb": {"anions_around": 5.647, "median_bond_angstrom": 1.998}, "Sc": {"anions_around": 6.059, "median_bond_angstrom": 2.104}}, "largest_force_left_ev_angstrom": 0.028, "structure_from_learned_potential": {"lattice_angstrom": [[11.226, 0.0, 0.0], [0.0, 11.226, 0.0], [0.0, 0.0, 11.226]], "sites_fractional": [["O", 0.4667, 0.8289, 0.8314], ["Nb", 0.484, 0.5427, 0.5717], ["Nb", 0.4259, 0.9594, 0.0613], ["O", 0.4414, 0.2988, 0.2528], ["Nb", 0.8773, 0.8934, 0.3392], ["O", 0.9638, 0.3973, 0.6135], ["O", 0.9854, 0.2288, 0.4213], ["Nb", 0.5988, 0.3553, 0.3052], ["O", 0.012, 0.9684, 0.4255], ["O", 0.5452, 0.1271, 0.4093], ["Sc", 0.1525, 0.4001, 0.5775], ["O", 0.3127, 0.2559, 0.7719], ["O", 0.9586, 0.3954, 0.9153], ["O", 0.6073, 0.3242, 0.8966], ["O", 0.3762, 0.3372, 0.0082], ["Sc", 0.0586, 0.3624, 0.0656], ["O", 0.1157, 0.2096, 0.6371], ["O", 0.439, 0.6807, 0.653], ["Sc", 0.9973, 0.5851, 0.3222], ["O", 0.7474, 0.7917, 0.3964], ["O", 0.4679, 0.0875, 0.9396], ["Nb", 0.0772, 0.8473, 0.5418], ["O", 0.9468, 0.6293, 0.882], ["O", 0.8412, 0.6254, 0.1913], ["O", 0.6596, 0.2556, 0.1359], ["O", 0.5697, 0.4505, 0.6814], ["O", 0.9519, 0.8654, 0.9225], ["O", 0.7857, 0.4288, 0.7857], ["O", 0.8938, 0.6229, 0.6628], ["O", 0.7547, 0.7448, 0.0133], ["Sc", 0.3348, 0.8275, 0.6669], ["Sc", 0.813, 0.6482, 0.5089], ["Sc", 0.9345, 0.7332, 0.051], ["O", 0.7943, 0.1765, 0.8447], ["O", 0.1555, 0.6889, 0.2809], ["O", 0.631, 0.6358, 0.5028], ["O", 0.4548, 0.0995, 0.1629], ["Sc", 0.6827, 0.2877, 0.7271], ["O", 0.6941, 0.6859, 0.7838], ["Nb", 0.6964, 0.6184, 0.1185], ["O", 0.619, 0.493, 0.2238], ["O", 0.1297, 0.4601, 0.7529], ["O", 0.5697, 0.8848, 0.0364], ["O", 0.2264, 0.2867, 0.4416], ["O", 0.9335, 0.8455, 0.1972], ["Sc", 0.8038, 0.1778, 0.2032], ["Nb", 0.1482, 0.162, 0.7937], ["O", 0.2477, 0.0278, 0.8003], ["O", 0.325, 0.4893, 0.5472], ["Sc", 0.5178, 0.2372, 0.0324], ["Nb", 0.5698, 0.7484, 0.3802], ["O", 0.3916, 0.5125, 0.8356], ["Sc", 0.416, 0.1054, 0.7727], ["Sc", 0.254, 0.6122, 0.4169], ["O", 0.2373, 0.7713, 0.805], ["Nb", 0.8745, 0.3331, 0.4808], ["O", 0.5146, 0.9052, 0.4262], ["O", 0.1492, 0.2649, 0.9262], ["Sc", 0.3708, 0.6794, 0.8971], ["Sc", 0.6207, 0.5138, 0.85], ["O", 0.7681, 0.2549, 0.575], ["O", 0.1751, 0.2792, 0.1854], ["O", 0.2819, 0.0719, 0.3668], ["O", 0.3413, 0.6693, 0.0701], ["Sc", 0.1312, 0.1215, 0.4717], ["Nb", 0.8535, 0.029, 0.9036], ["O", 0.2842, 0.4996, 0.263], ["O", 0.4327, 0.6561, 0.4091], ["Nb", 0.6197, 0.7964, 0.8907], ["O", 0.4038, 0.8938, 0.2233], ["Sc", 0.7934, 0.3326, 0.9664], ["Nb", 0.9578, 0.4919, 0.7761], ["O", 0.5953, 0.7247, 0.2218], ["Nb", 0.2854, 0.395, 0.8884], ["Nb", 0.1948, 0.6236, 0.1272], ["Nb", 0.2802, 0.3377, 0.2904], ["O", 0.7565, 0.2964, 0.3411], ["O", 0.7248, 0.4963, 0.0069], ["O", 0.5457, 0.4156, 0.4454], ["O", 0.5619, 0.1613, 0.6787], ["Nb", 0.4286, 0.0315, 0.3189], ["O", 0.713, 0.9656, 0.5791], ["O", 0.1819, 0.9735, 0.5733], ["Sc", 0.8698, 0.7571, 0.7837], ["O", 0.1929, 0.4909, 0.9958], ["O", 0.1154, 0.7393, 0.0357], ["O", 0.9048, 0.2814, 0.1056], ["O", 0.0216, 0.0656, 0.856], ["Nb", 0.5792, 0.04, 0.5573], ["O", 0.9645, 0.7417, 0.4386], ["O", 0.2767, 0.9222, 0.0088], ["O", 0.552, 0.6478, 0.9602], ["O", 0.0478, 0.5181, 0.1635], ["O", 0.7425, 0.9141, 0.8351], ["O", 0.9917, 0.8484, 0.6796], ["O", 0.2123, 0.744, 0.5427], ["Sc", 0.1394, 0.8828, 0.8994], ["O", 0.1074, 0.5104, 0.4429], ["O", 0.8597, 0.5026, 0.4199], ["O", 0.7973, 0.0298, 0.3078], ["O", 0.8224, 0.0516, 0.0563], ["O", 0.4403, 0.9762, 0.6398]]}, "structure_after_r2scan": {"lattice_angstrom": [[11.087, 0.201, 0.03], [0.201, 10.798, 0.224], [0.03, 0.224, 11.467]], "sites_fractional": [["O", 0.4566, 0.8383, 0.9018], ["Nb", 0.4846, 0.5526, 0.5651], ["Nb", 0.4144, 0.9304, 0.062], ["O", 0.4064, 0.2708, 0.2874], ["Nb", 0.8844, 0.8807, 0.3244], ["O", 0.9674, 0.4046, 0.5973], ["O", 0.9893, 0.2245, 0.4223], ["Nb", 0.5802, 0.3274, 0.3158], ["O", 0.0076, 0.963, 0.4234], ["O", 0.5516, 0.143, 0.4105], ["Sc", 0.1577, 0.3981, 0.5762], ["O", 0.3159, 0.2733, 0.7878], ["O", 0.9866, 0.337, 0.8683], ["O", 0.6267, 0.2899, 0.8859], ["O", 0.4311, 0.326, 0.0262], ["Sc", 0.0589, 0.3787, 0.0584], ["O", 0.1173, 0.2187, 0.6573], ["O", 0.4303, 0.6832, 0.6541], ["Sc", 0.9857, 0.5952, 0.3019], ["O", 0.738, 0.8157, 0.3817], ["O", 0.4643, 0.0674, 0.9335], ["Nb", 0.0542, 0.8426, 0.5486], ["O", 0.9474, 0.6066, 0.8793], ["O", 0.8329, 0.5623, 0.193], ["O", 0.6316, 0.2093, 0.1803], ["O", 0.5759, 0.4563, 0.6732], ["O", 0.9481, 0.8607, 0.9183], ["O", 0.7895, 0.4219, 0.7774], ["O", 0.8839, 0.6289, 0.6595], ["O", 0.7637, 0.7218, 0.0247], ["Sc", 0.3097, 0.8273, 0.6587], ["Sc", 0.7991, 0.6587, 0.5066], ["Sc", 0.9481, 0.701, 0.0405], ["O", 0.8139, 0.157, 0.7869], ["O", 0.1562, 0.7061, 0.2789], ["O", 0.618, 0.6549, 0.492], ["O", 0.4277, 0.0894, 0.1444], ["Sc", 0.673, 0.2836, 0.7122], ["O", 0.6847, 0.6886, 0.8001], ["Nb", 0.6893, 0.5739, 0.1187], ["O", 0.5883, 0.4557, 0.2031], ["O", 0.1287, 0.4731, 0.7357], ["O", 0.6019, 0.9085, 0.0552], ["O", 0.2301, 0.2719, 0.4605], ["O", 0.9353, 0.777, 0.2098], ["Sc", 0.8076, 0.1974, 0.1952], ["Nb", 0.1373, 0.2015, 0.8184], ["O", 0.2301, 0.0509, 0.8102], ["O", 0.3248, 0.4919, 0.5368], ["Sc", 0.5581, 0.1851, 0.024], ["Nb", 0.5516, 0.7688, 0.3553], ["O", 0.4273, 0.511, 0.8416], ["Sc", 0.4059, 0.1007, 0.7769], ["Sc", 0.2493, 0.6217, 0.414], ["O", 0.2424, 0.7843, 0.8143], ["Nb", 0.8731, 0.3372, 0.4696], ["O", 0.5003, 0.9254, 0.4341], ["O", 0.1857, 0.2894, 0.9612], ["Sc", 0.3686, 0.6741, 0.9112], ["Sc", 0.6243, 0.5171, 0.8479], ["O", 0.7645, 0.2645, 0.5633], ["O", 0.1492, 0.3046, 0.204], ["O", 0.2779, 0.0592, 0.3659], ["O", 0.3546, 0.7381, 0.087], ["Sc", 0.1341, 0.1156, 0.4805], ["Nb", 0.8521, 0.0317, 0.8922], ["O", 0.2997, 0.515, 0.2544], ["O", 0.4187, 0.6778, 0.4041], ["Nb", 0.6262, 0.8002, 0.9337], ["O", 0.4458, 0.8892, 0.2393], ["Sc", 0.812, 0.3096, 0.9315], ["Nb", 0.9593, 0.486, 0.755], ["O", 0.6048, 0.6991, 0.2227], ["Nb", 0.3325, 0.3885, 0.917], ["Nb", 0.2182, 0.6494, 0.1353], ["Nb", 0.2518, 0.3562, 0.3103], ["O", 0.7584, 0.3043, 0.3346], ["O", 0.729, 0.467, 0.9956], ["O", 0.5429, 0.4216, 0.4395], ["O", 0.544, 0.166, 0.6692], ["Nb", 0.4293, 0.0594, 0.3109], ["O", 0.7036, 0.9596, 0.5855], ["O", 0.1739, 0.9598, 0.5835], ["Sc", 0.8555, 0.7547, 0.7891], ["O", 0.2563, 0.5325, 0.9978], ["O", 0.1232, 0.7585, 0.0367], ["O", 0.9056, 0.306, 0.0914], ["O", 0.0246, 0.0811, 0.8929], ["Nb", 0.5652, 0.034, 0.5596], ["O", 0.9587, 0.7347, 0.4408], ["O", 0.2555, 0.9592, 0.0302], ["O", 0.5563, 0.6351, 0.9835], ["O", 0.0558, 0.5516, 0.1336], ["O", 0.7361, 0.9132, 0.8441], ["O", 0.9591, 0.8617, 0.6759], ["O", 0.1872, 0.7251, 0.5527], ["Sc", 0.1374, 0.9053, 0.9094], ["O", 0.1212, 0.484, 0.4025], ["O", 0.8575, 0.5153, 0.4172], ["O", 0.8461, 0.0246, 0.2473], ["O", 0.7838, 0.1181, 0.0142], ["O", 0.4329, 0.9643, 0.6557]]}, "run_times": ["r²SCAN and HSE06 on the channel's crystal in our DFT code (4 atoms): 11 s on 16 vCPUs (Intel Xeon).", "melt and quench of the insulator on the channel with PET-MAD, 10 runs (285 atoms): 1,416 to 2,450 s each on 16 vCPUs (AMD EPYC).", "r²SCAN relaxation of the stack in our DFT code, 10 runs (375 atoms): 530 to 1,144 s each on 16 vCPUs (AMD EPYC, Intel Xeon).", "melt, quench and vibrations of the glass with PET-MAD, on its energy's gradient, 6 runs (102 atoms): 2,615 to 4,634 s each on 4 vCPUs (AMD EPYC).", "r²SCAN relaxation of the glass in our DFT code, 6 runs (102 atoms): 114 to 971 s each on 16 vCPUs (AMD EPYC, Intel Xeon).", "levels of the glass in our DFT code, once with HSE06 and twice with dielectric-dependent PBE0, 6 runs (102 atoms): 189 to 408 s each on 16 vCPUs (AMD EPYC, Intel Xeon)."]}